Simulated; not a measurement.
{"formula": "Sr2Pd2Zn15", "space_group": "R-3m", "property": "relaxed structure and formation energy", "method": {"name": "r²SCAN", "program": "dft", "known_error": "On alloys and other crystals with few anions or none in our tests, it missed measured formation enthalpies by 0.05 eV per atom and volumes by 1.5% on average. Its competing phases and elements may have used any of our builds. Put on one zero, their energies agreed within 0.13 meV per atom in nine of ten, but about one magnetic run in fifty ended in another state."}, "notes": ["A learned potential took the relaxation's first steps, and DFT finished it. No distortion of lower symmetry was looked for, except any that an order of spins or orbitals brings, so the crystal may be unstable against one.", "The hull is built from a list of measured and predicted phases of these elements, in the same method. Most of those were relaxed by a learned potential and then loosely by DFT, which in a few left the potential's cell as it was.", "In our tests the cohesive energies of 22 transition metals missed by 0.4 eV per atom on average, and a compound carries its elements' errors in proportion.", "The states at the Fermi level are averaged over about 0.1 eV.", "A label such as Zn1 counts that element's sites, in the structure's order.", "The formation energy is relative to fcc Sr (ferromagnetic in r²SCAN, unlike the real metal; the moments lower that metal by about 8 meV per Sr atom), fcc Pd (ferromagnetic in r²SCAN, unlike the real metal; the moments lower that metal by about 10 meV per Pd atom) and hcp Zn.", "Our list of phases has no other structure of this formula, so none was compared."], "values": {"formation_energy_eV_per_atom": -0.292, "energy_above_hull_meV_per_atom": 36, "cohesive_energy_eV_per_atom": 2.07, "band_gap_eV": 0.0, "states_at_fermi_level_per_eV_per_atom": 0.27, "unenhanced_sommerfeld_coefficient_mJ_per_K2_per_mol_of_atoms": 0.63, "density_g_per_cm3": 7.27, "volume_Å3_per_atom": 16.46, "magnetic_order": "none", "dimensions_of_bonding": 3, "is_polar": false, "nearest_neighbours_Å": {"Zn–Zn": 2.56, "Pd–Zn": 2.74, "Sr–Pd": 3.07}, "neighbours": {"Sr": "1 Pd at 3.07 Å and 18 Zn at 3.27 to 3.48 Å", "Pd": "12 Zn (3 at 2.74, 3 at 2.77 and 6 at 2.93 Å), 1 Pd at 2.81 Å and 1 Sr at 3.07 Å", "Zn1": "8 Zn (4 at 2.56 and 4 at 2.62 Å), 2 Pd at 2.74 Å and 2 Sr at 3.48 Å [icosahedron]", "Zn2": "8 Zn at 2.56 to 2.84 Å, 2 Pd at 2.93 Å and 2 Sr at 3.29 Å [distorted icosahedron]", "Zn3": "8 Zn at 2.62 to 2.84 Å, 1 Pd at 2.77 Å and 3 Sr (1 at 3.27, 1 at 3.38 and 1 at 3.45 Å) [distorted icosahedron]"}, "lowest_mixture_of_other_formulas": [{"formula": "Sr4Zn51", "space_group": "R-3", "share_of_atoms": 0.654, "formation_energy_eV_per_atom": -0.219, "structure_is_from": "the Materials Project"}, {"formula": "SrPd2Zn3", "space_group": "P6/mmm", "share_of_atoms": 0.316, "formation_energy_eV_per_atom": -0.558, "structure_is_from": "OQMD"}, {"formula": "SrZn5", "space_group": "Pnma", "share_of_atoms": 0.031, "formation_energy_eV_per_atom": -0.26, "structure_is_from": "the Materials Project"}], "energy_above_that_mixture_meV_per_atom": 36}, "structure": {"cell": {"a": 9.096, "c": 13.097}, "sites": [["Sr", "6c", 0, 0, 0.3415], ["Pd", "6c", 0, 0, 0.1074], ["Zn", "9d", 0.5, 0, 0.5], ["Zn", "18f", 0.2824, 0, 0], ["Zn", "18h", 0.1657, 0.8343, 0.178]], "relaxed_in": "r²SCAN", "before_relaxation": {"source": "a calculated one from the Alexandria database", "space_group": "R-3m", "cell": {"a": 9.195, "c": 13.34}, "sites": [["Sr", "6c", 0, 0, 0.3413], ["Pd", "6c", 0, 0, 0.1076], ["Zn", "9d", 0.5, 0, 0.5], ["Zn", "18f", 0.2832, 0, 0], ["Zn", "18h", 0.1656, 0.8344, 0.1802]]}}, "notes_on_the_results": {"notes": ["No lower state came from starting with parallel spins.", "Its electrons could fill whole bands, but these overlap the next by at least 1.21 eV."]}, "run_times": {"relaxation_and_ground_state": ["The learned potential PET-MAD, first guess at the structure, which DFT may not use (19 atoms): 17 s on 4 vCPUs (AMD EPYC).", "r²SCAN single point, 2 runs (19 atoms): 18 s (108 k-points, light settings) and 23 s (32 k-points, spin-polarised) on 4 vCPUs (Intel Xeon).", "r²SCAN single point, 3 runs (19 atoms): from 10 s to 13 s (both of those: 108 k-points, spin-polarised, light settings) on 16 vCPUs, summing to 36 s.", "r²SCAN relaxation, 2 runs (19 atoms): 18 s (400 k-points, 4 steps) and 24 s (112 k-points, 5 steps) on 16 vCPUs.", "r²SCAN single point with band energies (19 atoms, 175 k-points, bands at 98 k-points): 16 s on 16 vCPUs (AMD EPYC).", "Together these used 29 vCPU-minutes."]}}